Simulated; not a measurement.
{"formula": "V4ZnGeN2", "space_group": "P-6m2", "property": "orbital make-up of the electronic states", "method": {"name": "r²SCAN, with Löwdin's projections of the states", "program": "our DFT code", "known_error": "In our tests on 61 crystals, our DFT code and VASP agreed within 0.05 eV on a centre and 1 point on a share nine times in ten, but another choice of orbitals often changes a share by 10 to 60% of itself, and typically moves a centre by 0.1 eV, or by 0.3 for an early metal's d and 0.7 for a metal's p."}, "notes": ["Our DFT code projects the states on free atoms' orbitals, made orthogonal by Löwdin's method, and our own script averages over energy, so counts and shares are approximate.", "A shell's centre is the mean energy of the middle 80% of its filled states, over all its element's atoms, and its marks are the means around their 10% and 90% points. Its count includes its share of the bonds, so a formally empty shell has one too.", "What a shell has below the lowest energy that is counted, as in the 2s bands of N, O and F, is left out, so its count can be short.", "In our tests against measurement (in arXiv:1505.05245 and arXiv:2007.11150), r²SCAN put the d states of Zn and Cd 1.6 to 3.2 eV too high.", "Energies are from the Fermi level, and states are counted down to −12 eV, or −17 for Zn 3d and Ge 4s. A shell may have gaps between its marks, so its centre is a mean and needn't be a level. Weight in a distant band can pull a mark far out, and the centre too.", "Densities of states are of both spins, and are converged to about 5%, except beside narrow peaks and in dips. Those at the Fermi level are averaged over about 0.1 eV, so beside a steep edge they take in its tail.", "The rest of the states lies in shells that aren't named, such as most elements' outer s, or in no orbital, as between the atoms. Most metals' empty p shells aren't projected on, so their neighbours' counts and shares take in part of that weight."], "caution": "The crystal's structure or ground state is in some doubt; see the notes after the results.", "structure": {"cell": {"a": 2.946, "c": 12.542}, "sites": [["V", "2g", 0, 0, 0.3389], ["V", "2h", "1/3", "2/3", 0.1707], ["Zn", "1a", 0, 0, 0], ["Ge", "1d", "1/3", "2/3", 0.5], ["N", "2i", "2/3", "1/3", 0.2535]], "relaxed_in": "r²SCAN", "starting_structure": "a calculated one from the Open Quantum Materials Database"}, "values": {"filled_shells": {"V 3d": {"electrons_per_atom": 3.8, "centre_eV": -2.59, "lower_mark_eV": -6.7, "upper_mark_eV": -0.4}, "Zn 3d": {"electrons_per_atom": 10.0, "centre_eV": -7.17, "lower_mark_eV": -7.5, "upper_mark_eV": -6.9}, "Ge 4s": {"electrons_per_atom": 1.4, "centre_eV": -9.29, "lower_mark_eV": -12.2, "upper_mark_eV": -4.9}, "Ge 4p": {"electrons_per_atom": 2.8, "centre_eV": -4.04, "lower_mark_eV": -8.6, "upper_mark_eV": -1.5}, "N 2p": {"electrons_per_atom": 4.1, "centre_eV": -6.48, "lower_mark_eV": -7.7, "upper_mark_eV": -5.1}}, "states_at_the_fermi_level_per_eV_per_atom": 0.45, "mean_states_per_eV_per_atom_in_ranges_from_the_fermi_level": {"−1.5 to 0 eV": 0.55, "−0.3 to 0 eV": 0.49, "0 to 0.3 eV": 0.59, "0 to 1.5 eV": 0.82}, "shares_at_the_fermi_level_percent": {"V 3d": 87, "Ge 4p": 4, "N 2p": 3, "the rest": 6}, "states_at_the_fermi_level_per_eV_per_atom_of_its_element": {"V 3d": 0.79, "Zn 3d": 0.013, "Ge 4s": 0.016, "Ge 4p": 0.13, "N 2p": 0.06}}, "ground_state": {"method": "r²SCAN", "program": "our DFT code", "energy_above_hull_meV_per_atom": 83, "magnetic_order": "antiferromagnetic"}, "notes_on_the_results": {"notes": ["Within 1.5 eV of the Fermi level the density of states, per eV and atom and averaged over about 0.1 eV, is highest (1.12) at +0.40 eV. Within 1.5 eV of the Fermi level it is lowest (0.42) at −1.20 eV.", "The remaining notes are on the crystal's structure and ground state.", "DFT often gives a metal weak moments that the real one lacks, so this one's may not be real."]}, "run_times": {"this_property": ["Our DFT code, r²SCAN single point with density of states (16 atoms, 588 k-points, 2,028-point k-mesh for the density of states, spin-polarised): 2.1 min on 16 vCPUs (AMD EPYC)."]}}